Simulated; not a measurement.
{"formula": "InCrF3", "space_group": "C2/m", "property": "electric field gradients and quadrupole couplings", "method": {"name": "r²SCAN+U+rVV10 (U = 1 eV on Cr)", "program": "dft", "known_error": "In our tests on 74 crystals, none a known magnet or with a U, 83 quadrupole couplings lay typically 10% from the measured ones, but small ones can be far off, and in four salts with nearly degenerate d orbitals Fe's Mössbauer splittings were mostly 1.6 to 3 times too large."}, "notes": ["The gradients are for atoms at rest. Vzz is the tensor's principal value of largest size. A coupling is the size of eQVzz/h, for the isotope's tabulated quadrupole moment Q (Stone, IAEA, INDC(NDS)-0833, 2021). A site's number counts its element's sites in the structure's order.", "Spin–orbit coupling is left out, which can move the gradients at and beside In. In our tests it moved some heavy elements' by next to nothing, and Bi's in Bi₂Se₃ by over half.", "The gradients are those of the magnetic state, whose order, uneven filling of the orbitals or slight distortion can give a site a gradient or an asymmetry that the structure's symmetry forbids. Where it makes a site's atoms differ, the largest is given. An NQR line leaves out the hyperfine field of that order, which would split it.", "The remaining notes are on the crystal's structure and ground state.", "In our tests on five chlorides and bromides, the gap in r²SCAN with a U was up to 1.5 eV too narrow. We have tested no fluoride, whose gap may be several eV too narrow.", "r²SCAN+U+rVV10 can choose the wrong magnetic order, or give one to a crystal that really has none."], "caution": "Some of these results are doubtful; see the notes after them.", "values": {"sites": {"In": {"Vzz_1e21_V_per_m2": 11.6, "asymmetry": 0.4, "Vzz_axis": "at 79° to its shortest bond (to F)", "isotope": "115In", "quadrupole_coupling_size_MHz": 216, "highest_NQR_line_MHz": 35.5}, "Cr": {"Vzz_1e21_V_per_m2": -6.96, "asymmetry": 0.62, "isotope": "53Cr", "quadrupole_coupling_size_MHz": 25.2, "highest_NQR_line_MHz": 13.4}, "F1": {"Vzz_1e21_V_per_m2": -5.56, "asymmetry": 0.47}, "F2": {"Vzz_1e21_V_per_m2": -4.75, "asymmetry": 0.88}, "F3": {"Vzz_1e21_V_per_m2": -2.73, "asymmetry": 0.33}}}, "structure": {"cell": {"a": 15.619, "b": 3.161, "c": 7.509, "beta": 124.18}, "sites": [["In", "4i", 0.1348, 0, 0.3448], ["Cr", "4i", 0.3761, 0, 0.1806], ["F", "4i", 0.0578, 0, 0.8713], ["F", "4i", 0.2041, 0, 0.8146], ["F", "4i", 0.4264, 0, 0.5341]], "relaxed_in": "r²SCAN+U+rVV10 (U = 1 eV on Cr)", "starting_structure": "a calculated one from the Alexandria database"}, "ground_state": {"method": "r²SCAN+U+rVV10", "program": "dft", "energy_above_hull_meV_per_atom": 174, "magnetic_order": "antiferromagnetic"}, "notes_on_the_results": {"notes": ["By Löwdin's projections, In's p orbital along the axis of Vzz holds 0.28 electrons, and the two across it 0.39 each on average. These counts move charge from anions to cations, so they compare only between sites with like neighbours, and to about 0.03 electron. In our tests an imbalance of under 0.2 electron followed the gradient poorly.", "Where the asymmetry is near 1, Vzz's sign and axis say little.", "The remaining notes are on the crystal's structure and ground state.", "The crystal's relaxation moved far from the starting structure.", "The electrons with a U may settle in several states, and this is the lowest that a search found in this cell."]}, "run_times": {"this_property": ["r²SCAN+U+rVV10 single point with electric field gradients (20 atoms, 144 k-points, spin-polarised): 43 s on 16 vCPUs (AMD EPYC).", "r²SCAN+U+rVV10 single point (20 atoms, 144 k-points, spin-polarised): 50 s on 16 vCPUs (AMD EPYC).", "Together these used 25 vCPU-minutes."]}}